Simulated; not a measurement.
{"series": "Responses to fields and strains: GaN with n Mg on cation sites and n Sn on cation sites, in a cell of 48 formula units, stress-free", "what_changes": "the number n", "about": "These values are gathered from the members' own records, and the series may have further members that aren't given here. A pair of members is compared in the methods that have both. The methods disagree on it if two put it in opposite orders, each by more than any stated margin, and it's otherwise too close to tell if one is within that margin. Signs are counted likewise. A percentage is null where the mean size is within the margin. Agreement between methods doesn't show that they're right.", "quantities": [{"quantity": "the wurtzite phase's static permittivity along c", "methods_and_checks": ["DFT, for one domain at 0 K, from structures that the learned potential PET-MAD proposed. Each functional has its own relaxations. Against measurements, the static permittivity of stress-free cells in r²SCAN+rVV10 had errors of +0 to +1% (2 values) in GaN."], "members": [{"member": "n = 0 (Ga48N48)", "r²SCAN+rVV10": 10.54, "r²SCAN": 10.63, "PBEsol": 11.19, "LDA": 10.7, "HSE06": 10.28}, {"member": "n = 2 (Ga44Mg2Sn2N48)", "r²SCAN+rVV10": 10.74, "r²SCAN": 10.83, "PBEsol": 11.44, "LDA": 10.94, "HSE06": 10.45}, {"member": "n = 4 (Ga40Mg4Sn4N48)", "r²SCAN+rVV10": 11.14, "r²SCAN": 11.23, "PBEsol": 11.95, "LDA": 11.44, "HSE06": 10.8}, {"member": "n = 6 (Ga36Mg6Sn6N48)", "r²SCAN+rVV10": 11.36, "r²SCAN": 11.45, "PBEsol": 12.29, "LDA": 11.74, "HSE06": 10.95}, {"member": "n = 8 (Ga32Mg8Sn8N48)", "r²SCAN+rVV10": 11.38, "r²SCAN": 11.46, "PBEsol": 12.37, "LDA": 11.81, "HSE06": 10.93}, {"member": "n = 12 (Ga24Mg12Sn12N48)", "note": "Its own record lists a doubt. In PBEsol and LDA the wurtzite phase's gap is under 0.6 eV, where a functional's error in the gap can weigh heavily on the responses.", "r²SCAN+rVV10": 11.7, "r²SCAN": 11.76, "PBEsol": 12.96, "LDA": 12.32, "HSE06": 11.12}], "agreement": {"margin": 0.05, "all methods": {"on_each_member's_sign": {"agree": 6, "disagree": 0}, "on_each_pair's_order": {"agree": 14, "disagree": 0, "too_close_to_tell": 1}}, "r²SCAN against r²SCAN+rVV10": {"on_each_member's_sign": {"agree": 6, "disagree": 0}, "on_each_pair's_order": {"agree": 14, "disagree": 0, "too_close_to_tell": 1}, "mean_difference": 0.0833, "mean_absolute_difference_as_percent_of_the_mean_size": 0.7, "mean_absolute_difference_in_changes_between_members_as_percent_of_their_mean_size": 2.3}, "PBEsol against r²SCAN+rVV10": {"on_each_member's_sign": {"agree": 6, "disagree": 0}, "on_each_pair's_order": {"agree": 14, "disagree": 0, "too_close_to_tell": 1}, "mean_difference": 0.89, "mean_absolute_difference_as_percent_of_the_mean_size": 8.0, "mean_absolute_difference_in_changes_between_members_as_percent_of_their_mean_size": 50.9}, "LDA against r²SCAN+rVV10": {"on_each_member's_sign": {"agree": 6, "disagree": 0}, "on_each_pair's_order": {"agree": 14, "disagree": 0, "too_close_to_tell": 1}, "mean_difference": 0.348, "mean_absolute_difference_as_percent_of_the_mean_size": 3.1, "mean_absolute_difference_in_changes_between_members_as_percent_of_their_mean_size": 38.7}, "HSE06 against r²SCAN+rVV10": {"on_each_member's_sign": {"agree": 6, "disagree": 0}, "on_each_pair's_order": {"agree": 14, "disagree": 0, "too_close_to_tell": 1}, "mean_difference": -0.388, "mean_absolute_difference_as_percent_of_the_mean_size": 3.5, "mean_absolute_difference_in_changes_between_members_as_percent_of_their_mean_size": 27.1}}}, {"quantity": "the wurtzite phase's e33, in C/m²", "methods_and_checks": ["DFT, for one domain at 0 K, from structures that the learned potential PET-MAD proposed. Each functional has its own relaxations. This quantity wasn't checked against measurements in GaN."], "members": [{"member": "n = 0 (Ga48N48)", "r²SCAN+rVV10": 0.79, "r²SCAN": 0.73, "PBEsol": 0.75, "LDA": 0.81, "HSE06": 0.77}, {"member": "n = 2 (Ga44Mg2Sn2N48)", "r²SCAN+rVV10": 0.87, "r²SCAN": 0.8, "PBEsol": 0.82, "LDA": 0.89, "HSE06": 0.84}, {"member": "n = 4 (Ga40Mg4Sn4N48)", "r²SCAN+rVV10": 0.98, "r²SCAN": 0.91, "PBEsol": 0.94, "LDA": 1.01, "HSE06": 0.94}, {"member": "n = 6 (Ga36Mg6Sn6N48)", "r²SCAN+rVV10": 1.05, "r²SCAN": 0.98, "PBEsol": 1.01, "LDA": 1.09, "HSE06": 1.0}, {"member": "n = 8 (Ga32Mg8Sn8N48)", "r²SCAN+rVV10": 1.09, "r²SCAN": 1.02, "PBEsol": 1.05, "LDA": 1.13, "HSE06": 1.04}, {"member": "n = 12 (Ga24Mg12Sn12N48)", "note": "Its own record lists a doubt. In PBEsol and LDA the wurtzite phase's gap is under 0.6 eV, where a functional's error in the gap can weigh heavily on the responses.", "r²SCAN+rVV10": 1.22, "r²SCAN": 1.14, "PBEsol": 1.18, "LDA": 1.26, "HSE06": 1.16}], "agreement": {"margin": 0.015, "all methods": {"on_each_member's_sign": {"agree": 6, "disagree": 0}, "on_each_pair's_order": {"agree": 15, "disagree": 0}}, "r²SCAN against r²SCAN+rVV10": {"on_each_member's_sign": {"agree": 6, "disagree": 0}, "on_each_pair's_order": {"agree": 15, "disagree": 0}, "mean_difference": -0.07, "mean_absolute_difference_as_percent_of_the_mean_size": 7.0, "mean_absolute_difference_in_changes_between_members_as_percent_of_their_mean_size": 3.5}, "PBEsol against r²SCAN+rVV10": {"on_each_member's_sign": {"agree": 6, "disagree": 0}, "on_each_pair's_order": {"agree": 15, "disagree": 0}, "mean_difference": -0.0417, "mean_absolute_difference_as_percent_of_the_mean_size": 4.2, "mean_absolute_difference_in_changes_between_members_as_percent_of_their_mean_size": 1.7}, "LDA against r²SCAN+rVV10": {"on_each_member's_sign": {"agree": 6, "disagree": 0}, "on_each_pair's_order": {"agree": 15, "disagree": 0}, "mean_difference": 0.0317, "mean_absolute_difference_as_percent_of_the_mean_size": 3.2, "mean_absolute_difference_in_changes_between_members_as_percent_of_their_mean_size": 5.9}, "HSE06 against r²SCAN+rVV10": {"on_each_member's_sign": {"agree": 6, "disagree": 0}, "on_each_pair's_order": {"agree": 15, "disagree": 0}, "mean_difference": -0.0417, "mean_absolute_difference_as_percent_of_the_mean_size": 4.2, "mean_absolute_difference_in_changes_between_members_as_percent_of_their_mean_size": 9.4}}}, {"quantity": "the wurtzite phase's d33 with its plane clamped, in pm/V", "methods_and_checks": ["DFT, for one domain at 0 K, from structures that the learned potential PET-MAD proposed. Each functional has its own relaxations. This quantity wasn't checked against measurements in GaN."], "members": [{"member": "n = 0 (Ga48N48)", "r²SCAN+rVV10": 1.96, "r²SCAN": 1.82, "PBEsol": 1.96, "LDA": 1.98, "HSE06": 1.92}, {"member": "n = 2 (Ga44Mg2Sn2N48)", "r²SCAN+rVV10": 2.27, "r²SCAN": 2.12, "PBEsol": 2.29, "LDA": 2.3, "HSE06": 2.21}, {"member": "n = 4 (Ga40Mg4Sn4N48)", "r²SCAN+rVV10": 2.79, "r²SCAN": 2.61, "PBEsol": 2.83, "LDA": 2.85, "HSE06": 2.67}, {"member": "n = 6 (Ga36Mg6Sn6N48)", "r²SCAN+rVV10": 3.2, "r²SCAN": 3.0, "PBEsol": 3.25, "LDA": 3.28, "HSE06": 3.05}, {"member": "n = 8 (Ga32Mg8Sn8N48)", "r²SCAN+rVV10": 3.46, "r²SCAN": 3.26, "PBEsol": 3.53, "LDA": 3.55, "HSE06": 3.29}, {"member": "n = 12 (Ga24Mg12Sn12N48)", "note": "Its own record lists a doubt. In PBEsol and LDA the wurtzite phase's gap is under 0.6 eV, where a functional's error in the gap can weigh heavily on the responses.", "r²SCAN+rVV10": 4.28, "r²SCAN": 4.06, "PBEsol": 4.4, "LDA": 4.42, "HSE06": 4.06}], "agreement": {"margin": 0.05, "all methods": {"on_each_member's_sign": {"agree": 6, "disagree": 0}, "on_each_pair's_order": {"agree": 15, "disagree": 0}}, "r²SCAN against r²SCAN+rVV10": {"on_each_member's_sign": {"agree": 6, "disagree": 0}, "on_each_pair's_order": {"agree": 15, "disagree": 0}, "mean_difference": -0.182, "mean_absolute_difference_as_percent_of_the_mean_size": 6.1, "mean_absolute_difference_in_changes_between_members_as_percent_of_their_mean_size": 3.7}, "PBEsol against r²SCAN+rVV10": {"on_each_member's_sign": {"agree": 6, "disagree": 0}, "on_each_pair's_order": {"agree": 15, "disagree": 0}, "mean_difference": 0.05, "mean_absolute_difference_as_percent_of_the_mean_size": 1.7, "mean_absolute_difference_in_changes_between_members_as_percent_of_their_mean_size": 4.9}, "LDA against r²SCAN+rVV10": {"on_each_member's_sign": {"agree": 6, "disagree": 0}, "on_each_pair's_order": {"agree": 15, "disagree": 0}, "mean_difference": 0.07, "mean_absolute_difference_as_percent_of_the_mean_size": 2.3, "mean_absolute_difference_in_changes_between_members_as_percent_of_their_mean_size": 5.1}, "HSE06 against r²SCAN+rVV10": {"on_each_member's_sign": {"agree": 6, "disagree": 0}, "on_each_pair's_order": {"agree": 15, "disagree": 0}, "mean_difference": -0.127, "mean_absolute_difference_as_percent_of_the_mean_size": 4.2, "mean_absolute_difference_in_changes_between_members_as_percent_of_their_mean_size": 8.1}}}, {"quantity": "the wurtzite phase's thickness coupling kt², in %", "methods_and_checks": ["DFT, for one domain at 0 K, from structures that the learned potential PET-MAD proposed. Each functional has its own relaxations. This quantity wasn't checked against measurements in GaN."], "members": [{"member": "n = 0 (Ga48N48)", "r²SCAN+rVV10": 1.6, "r²SCAN": 1.4, "PBEsol": 1.5, "LDA": 1.7, "HSE06": 1.6}, {"member": "n = 2 (Ga44Mg2Sn2N48)", "r²SCAN+rVV10": 2.0, "r²SCAN": 1.7, "PBEsol": 1.8, "LDA": 2.1, "HSE06": 2.0}, {"member": "n = 4 (Ga40Mg4Sn4N48)", "r²SCAN+rVV10": 2.7, "r²SCAN": 2.3, "PBEsol": 2.5, "LDA": 2.8, "HSE06": 2.6}, {"member": "n = 6 (Ga36Mg6Sn6N48)", "r²SCAN+rVV10": 3.2, "r²SCAN": 2.8, "PBEsol": 2.9, "LDA": 3.3, "HSE06": 3.1}, {"member": "n = 8 (Ga32Mg8Sn8N48)", "r²SCAN+rVV10": 3.6, "r²SCAN": 3.2, "PBEsol": 3.3, "LDA": 3.7, "HSE06": 3.4}, {"member": "n = 12 (Ga24Mg12Sn12N48)", "note": "Its own record lists a doubt. In PBEsol and LDA the wurtzite phase's gap is under 0.6 eV, where a functional's error in the gap can weigh heavily on the responses.", "r²SCAN+rVV10": 4.8, "r²SCAN": 4.3, "PBEsol": 4.3, "LDA": 4.9, "HSE06": 4.6}], "agreement": {"margin": 0.15, "all methods": {"on_each_member's_sign": {"agree": 6, "disagree": 0}, "on_each_pair's_order": {"agree": 15, "disagree": 0}}, "r²SCAN against r²SCAN+rVV10": {"on_each_member's_sign": {"agree": 6, "disagree": 0}, "on_each_pair's_order": {"agree": 15, "disagree": 0}, "mean_difference": -0.367, "mean_absolute_difference_as_percent_of_the_mean_size": 12.3, "mean_absolute_difference_in_changes_between_members_as_percent_of_their_mean_size": 8.5}, "PBEsol against r²SCAN+rVV10": {"on_each_member's_sign": {"agree": 6, "disagree": 0}, "on_each_pair's_order": {"agree": 15, "disagree": 0}, "mean_difference": -0.267, "mean_absolute_difference_as_percent_of_the_mean_size": 8.9, "mean_absolute_difference_in_changes_between_members_as_percent_of_their_mean_size": 11.3}, "LDA against r²SCAN+rVV10": {"on_each_member's_sign": {"agree": 6, "disagree": 0}, "on_each_pair's_order": {"agree": 15, "disagree": 0}, "mean_difference": 0.1, "mean_absolute_difference_as_percent_of_the_mean_size": 3.4, "mean_absolute_difference_in_changes_between_members_as_percent_of_their_mean_size": 0.0}, "HSE06 against r²SCAN+rVV10": {"on_each_member's_sign": {"agree": 6, "disagree": 0}, "on_each_pair's_order": {"agree": 15, "disagree": 0}, "mean_difference": -0.1, "mean_absolute_difference_as_percent_of_the_mean_size": 3.4, "mean_absolute_difference_in_changes_between_members_as_percent_of_their_mean_size": 7.5}}}, {"quantity": "the wurtzite phase's C33, in GPa", "methods_and_checks": ["DFT, for one domain at 0 K, from structures that the learned potential PET-MAD proposed. Each functional has its own relaxations. Against measurements, the stiffness of stress-free cells in r²SCAN+rVV10 had errors of −2 to +5% (5 values) in GaN."], "members": [{"member": "n = 0 (Ga48N48)", "r²SCAN+rVV10": 404.0, "r²SCAN": 399.0, "PBEsol": 382.0, "LDA": 409.0, "HSE06": 401.0}, {"member": "n = 2 (Ga44Mg2Sn2N48)", "r²SCAN+rVV10": 381.0, "r²SCAN": 377.0, "PBEsol": 360.0, "LDA": 386.0, "HSE06": 380.0}, {"member": "n = 4 (Ga40Mg4Sn4N48)", "r²SCAN+rVV10": 352.0, "r²SCAN": 348.0, "PBEsol": 332.0, "LDA": 356.0, "HSE06": 351.0}, {"member": "n = 6 (Ga36Mg6Sn6N48)", "r²SCAN+rVV10": 330.0, "r²SCAN": 326.0, "PBEsol": 311.0, "LDA": 332.0, "HSE06": 329.0}, {"member": "n = 8 (Ga32Mg8Sn8N48)", "r²SCAN+rVV10": 315.0, "r²SCAN": 312.0, "PBEsol": 297.0, "LDA": 318.0, "HSE06": 316.0}, {"member": "n = 12 (Ga24Mg12Sn12N48)", "note": "Its own record lists a doubt. In PBEsol and LDA the wurtzite phase's gap is under 0.6 eV, where a functional's error in the gap can weigh heavily on the responses.", "r²SCAN+rVV10": 284.0, "r²SCAN": 282.0, "PBEsol": 267.0, "LDA": 285.0, "HSE06": 287.0}], "agreement": {"margin": 1.5, "all methods": {"on_each_member's_sign": {"agree": 6, "disagree": 0}, "on_each_pair's_order": {"agree": 15, "disagree": 0}}, "r²SCAN against r²SCAN+rVV10": {"on_each_member's_sign": {"agree": 6, "disagree": 0}, "on_each_pair's_order": {"agree": 15, "disagree": 0}, "mean_difference": -3.67, "mean_absolute_difference_as_percent_of_the_mean_size": 1.1, "mean_absolute_difference_in_changes_between_members_as_percent_of_their_mean_size": 2.2}, "PBEsol against r²SCAN+rVV10": {"on_each_member's_sign": {"agree": 6, "disagree": 0}, "on_each_pair's_order": {"agree": 15, "disagree": 0}, "mean_difference": -19.5, "mean_absolute_difference_as_percent_of_the_mean_size": 5.7, "mean_absolute_difference_in_changes_between_members_as_percent_of_their_mean_size": 4.3}, "LDA against r²SCAN+rVV10": {"on_each_member's_sign": {"agree": 6, "disagree": 0}, "on_each_pair's_order": {"agree": 15, "disagree": 0}, "mean_difference": 3.33, "mean_absolute_difference_as_percent_of_the_mean_size": 1.0, "mean_absolute_difference_in_changes_between_members_as_percent_of_their_mean_size": 3.7}, "HSE06 against r²SCAN+rVV10": {"on_each_member's_sign": {"agree": 6, "disagree": 0}, "on_each_pair's_order": {"agree": 15, "disagree": 0}, "mean_difference": -0.333, "mean_absolute_difference_as_percent_of_the_mean_size": 0.5, "mean_absolute_difference_in_changes_between_members_as_percent_of_their_mean_size": 4.4}}}]}